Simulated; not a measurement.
{"formula": "ZnVSi2O6", "space_group": "C2/c", "property": "relaxed structure and formation energy", "method": {"name": "r²SCAN+U (U = 1 eV on V)", "program": "dft", "known_error": "On oxides and halides with a U in our tests, it missed measured formation enthalpies by 0.03 eV per atom and volumes by 1% on average. Its competing phases and elements may have used any of our builds. Put on one zero, their energies agreed within 0.13 meV per atom in nine of ten, but about one magnetic run in fifty ended in another state."}, "notes": ["A learned potential took the relaxation's first steps, and DFT finished it. No distortion of lower symmetry was looked for, except any that an order of spins or orbitals brings, so the crystal may be unstable against one.", "The hull is built from a list of measured and predicted phases of these elements, in the same method. Most of those were relaxed by a learned potential and then loosely by DFT, which in a few left the potential's cell as it was.", "The energies of the metals with a U, and of O₂, F₂ and Cl₂, each have a shift that is fitted to measured formation enthalpies.", "A label such as O1 counts that element's sites, in the structure's order.", "The formation energy is relative to hcp Zn, V's fitted energy, diamond Si and O₂'s fitted energy.", "Our list of phases has no other structure of this formula, so none was compared.", "The relaxed crystal is itself among the listed phases, one from the Materials Project.", "In our tests on oxides, the gap in r²SCAN with a U missed measured ones by 0.5 eV on average, and was about as often too wide as too narrow.", "r²SCAN+U can choose the wrong magnetic order, or give one to a crystal that really has none."], "values": {"formation_energy_eV_per_atom": -2.652, "energy_above_hull_meV_per_atom": 39, "band_gap_eV": 1.56, "gap_is_direct": false, "least_direct_gap_eV": 1.61, "density_g_per_cm3": 3.99, "volume_Å3_per_atom": 11.19, "magnetic_order": "antiferromagnetic", "kind_of_order_is_decided_in_this_method": true, "net_moment_μB_per_formula_unit": 0.0, "dimensions_of_bonding": 3, "is_polar": false, "nearest_neighbours_Å": {"Si–O": 1.61, "Zn–O": 1.92, "V–O": 2.12}, "neighbours": {"Zn": "4 O (2 at 1.92 and 2 at 2.04 Å) [ZnO₄, with angles of 92, 96 and 169°]", "V": "6 O (2 at 2.12, 2 at 2.16 and 2 at 2.21 Å) [VO₆ octahedron, angles 83 to 99°]", "Si": "4 O (1 at 1.61, 2 at 1.63 and 1 at 1.64 Å) [SiO₄ tetrahedron, angles 107 to 116°]", "O1": "1 Si at 1.61 Å, 1 Zn at 1.92 Å (Si–O–Zn 118°) and 1 V at 2.16 Å", "O2": "1 Si at 1.63 Å, 1 Zn at 2.04 Å and 2 V at 2.12 and 2.21 Å", "O3": "2 Si at 1.63 and 1.64 Å (141° apart)"}, "shortest_distances_of_other_pairs_Å": {"Zn–V": 2.98, "Zn–Si": 3.04, "Si–Si": 3.08, "V–V": 3.17, "V–Si": 3.31}, "lowest_mixture_of_other_formulas": [{"formula": "SiO2", "space_group": "P3_221", "share_of_atoms": 0.6, "formation_energy_eV_per_atom": -3.12, "structure_is_from": "the Materials Project"}, {"formula": "ZnV2O4", "space_group": "I4_1/a", "share_of_atoms": 0.35, "formation_energy_eV_per_atom": -2.34, "structure_is_from": "the Materials Project"}, {"formula": "Zn", "share_of_atoms": 0.05}], "energy_above_that_mixture_meV_per_atom": 39}, "structure": {"cell": {"a": 9.743, "b": 9.196, "c": 5.314, "beta": 109.99}, "sites": [["Zn", "4e", 0, 0.241, 0.25], ["V", "4e", 0, 0.9059, 0.25], ["Si", "8f", 0.1948, 0.415, 0.7238], ["O", "8f", 0.1175, 0.2606, 0.6221], ["O", "8f", 0.1271, 0.0864, 0.163], ["O", "8f", 0.1426, 0.4748, 0.9662]], "relaxed_in": "r²SCAN+U (U = 1 eV on V)", "before_relaxation": {"source": "a calculated one from the Alexandria database", "space_group": "C2/c", "cell": {"a": 9.898, "b": 9.406, "c": 5.421, "beta": 110.86}, "sites": [["Zn", "4e", 0, 0.2377, 0.25], ["V", "4e", 0, 0.9009, 0.25], ["Si", "8f", 0.1959, 0.4168, 0.7176], ["O", "8f", 0.1174, 0.2639, 0.6217], ["O", "8f", 0.1257, 0.0842, 0.1641], ["O", "8f", 0.1446, 0.479, 0.955]]}}, "notes_on_the_results": {"notes": ["Through its 4 O, Zn shares edges with 3 V, and corners with 4 Si. Through its 6 O, V shares edges with 3 Zn and 2 V, and corners with 6 Si. Through its 4 O, Si shares corners with 2 Zn, 3 V and 2 Si (Si–O–Si 141°).", "Occupations of the d shells' natural orbitals, out of 1 for each spin, with U = 1 eV on V: V, majority 0.99 × 3, 0.14, 0.12 and minority 0.12, 0.11, 0.04, 0.03 × 2.", "The band gap is indirect, from the zone-boundary point k = (0, 1, 0) to Γ. The least direct gap lies at Γ. Here k is in the reciprocal axes of the conventional cell."]}, "run_times": {"relaxation_and_ground_state": ["The learned potential PET-OMat, first guess at the structure, which DFT may not use (20 atoms): 10 s on 4 vCPUs (AMD EPYC).", "r²SCAN+U single point, 8 runs (20 atoms): from 11 s (45 k-points, light settings) to 21 s (45 k-points, spin-polarised, light settings) on 4 vCPUs (AMD EPYC), summing to 2.1 min.", "r²SCAN+U single point, 10 runs (spin-polarised): from 9 s (40 atoms, 24 k-points, light settings) to 23 s (20 atoms, 168 k-points) on 16 vCPUs (AMD EPYC), summing to 2.3 min.", "r²SCAN+U relaxation, 2 runs (20 atoms, 45 k-points, spin-polarised): 17 s (7 steps) and 17 s (6 steps) on 16 vCPUs (AMD EPYC).", "r²SCAN+U single point with band energies, 2 runs (20 atoms, 168 k-points, spin-polarised): 27 s (bands at 10 k-points) and 35 s (bands at 105 k-points) on 16 vCPUs (AMD EPYC).", "Together these used 71 vCPU-minutes."]}}